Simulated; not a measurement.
{"reaction": "Ir(acnac)3 → Ir(acnac)2 + acnac", "what": "Loss of acnac from tris(4-methylamino-3-penten-2-onato)iridium as a radical, in the gas", "ligands": {"acnac": "4-methylamino-3-penten-2-onato"}, "about": "Each species is calculated as one uncharged molecule in vacuum, in its lowest form found, whatever its form in a real solid, liquid or vapour. Molecules are chosen to fill series, and some have never been made.", "series": ["Loss of acnac from M(acnac)3 as a radical, in the gas", "Loss of X from IrX3 as a radical, in the gas"], "method": {"program": "The DFT code, in Gaussian basis sets, with all electrons and scalar relativity (X2C).", "structures": "Shapes, conformers and spins were searched with the learned potential OrbMol-v2. The lowest few of each spin were then relaxed in PBE0-D3(BJ), which also gave the harmonic vibrations. That used x2c-TZVPPall on C and H, and the energies' basis on other atoms.", "energies": "Single points on those structures, each with a search for lower electronic states, in x2c-TZVPPall (quadruple zeta from K on) with added diffuse functions, and with no counterpoise correction. Open shells are unrestricted, and so is a singlet where that lowers it. Each species has the spin that is lowest in ωB97M-V, which is the main method. ωB97M(2) is a double hybrid. Its second-order term can fail badly for a partly filled d shell, above all in the first row.", "thermal_terms": "An ideal gas at 1 bar, of rigid rotors with PBE0-D3(BJ)'s unscaled harmonic vibrations. The entropy of modes under about 100 cm⁻¹ is damped by Grimme's formula. Only one conformer counts, so entropies and free energies of floppy molecules are rough. All the methods share these terms, and the spin–orbit shift.", "charges_and_bond_orders": "Intrinsic charges and spin populations come from the DFT code's own form of intrinsic atomic orbitals, and bond orders are Wiberg–Mayer indices in similar orbitals.", "spin_orbit_coupling": "Its shift is that of self-consistent two-component PBE0, in a triple-zeta basis with spin–orbit core potentials on heavy atoms. A light degenerate radical has its first-order lowering instead, and a free F, Cl or Br atom has its hydride's shift plus that lowering (an atom's from the DFT code's built-in PBE atom)."}, "check_against_measurements": "This reaction counts as unchecked, as the check had too few cases like it. On 30 measured transition metals' bond enthalpies (nearly all to F, Cl or methyl, and none of them to Zr or Hf), ωB97M-V is off by a mean of 18 kJ/mol (4.8%), and passes the marks that were set beforehand.", "check_of_the_search": "Of 139 random reactions that were searched again, with 2.5 times the effort and other random starts, 0 of 263 species and 2 of 32 saddles came out over 4 kJ/mol lower. The largest fall in a barrier was 41 kJ/mol (13%). The reaction enthalpies moved by a mean of 0.1 kJ/mol (0.04%). That leaves out 1 whose repeat hadn't ended.", "products_less_reactants": {"enthalpy_at_298_K_kJ_per_mol": {"ωB97M-V": 319.3, "PBE0-D3(BJ)": 305.6, "r²SCAN-D4": 304.5, "ωB97M(2)": 340.1}, "agreement": "The 4 values agree on its sign. They span 36 kJ/mol, or 11% of ωB97M-V's.", "its_parts_kJ_per_mol": {"ωB97M-V electronic energy": 340.5, "spin–orbit shift": -6.6, "PBE0-D3(BJ) zero-point energy": -17.7, "heating to 298 K": 3.1}, "PBE0-D3(BJ)_entropy_at_298_K_J_per_mol_K": 239, "ωB97M-V_Gibbs_energy_at_1_bar_kJ_per_mol": {"298 K": 248, "500 K": 200, "700 K": 152}, "D3(BJ)_dispersion's_part_of_PBE0's_value_kJ_per_mol": 49.6}, "the_broken_bond_in_PBE0-D3(BJ)": {"ligand": "acnac", "binds": "by 2 of its 2 possible donor atoms", "distances_Å": {"Ir–N": 2.047, "Ir–O": 2.019}, "sum_of_those_bonds'_orders": 0.88, "ligand's_intrinsic_charge_e": -0.39, "ligand's_Bader_charge_e": -0.5, "electronic_energy_to_part_the_unrelaxed_fragments_kJ_per_mol": 562, "their_relaxation_afterwards_kJ_per_mol": {"the rest": -176, "the ligand": -60}}, "ceilings_on_the_rate": {"method": "A rough ceiling, as no path was searched: the equilibrium constant, times the rate at which the two products would rejoin if every collision of hard spheres 5 Å across did so, and at most kT/h. A barrier to rejoining, a change of spin or the need to line up makes the real rate lower, perhaps by powers of ten. It's the forward rate alone, in the high-pressure limit, so a small molecule at a reactor's pressure can be far slower, and a surface far faster. The rates aren't checked against measurements, and an error of 10 kJ/mol changes one 8-fold at 300 °C. The methods share their entropies, whose error can be tenfold too, and isn't in the spread.", "200 °C": {"log10_of_the_rate_per_s": {"ωB97M-V": -13.1, "PBE0-D3(BJ)": -11.6, "r²SCAN-D4": -11.5, "ωB97M(2)": -15.4}, "spread_across_methods_in_powers_of_ten": 3.9, "in_ωB97M-V": {"set_by": "the products' parting", "ΔH_kJ_per_mol": 318, "log10_of_the_prefactor_of_exp(−ΔH/RT)_per_s": 22.0}}, "300 °C": {"log10_of_the_rate_per_s": {"ωB97M-V": -7.0, "PBE0-D3(BJ)": -5.8, "r²SCAN-D4": -5.7, "ωB97M(2)": -8.9}, "spread_across_methods_in_powers_of_ten": 3.2, "in_ωB97M-V": {"set_by": "the products' parting", "ΔH_kJ_per_mol": 317, "log10_of_the_prefactor_of_exp(−ΔH/RT)_per_s": 21.9}}, "400 °C": {"log10_of_the_rate_per_s": {"ωB97M-V": -2.7, "PBE0-D3(BJ)": -1.7, "r²SCAN-D4": -1.6, "ωB97M(2)": -4.4}, "spread_across_methods_in_powers_of_ten": 2.8, "in_ωB97M-V": {"set_by": "the products' parting", "ΔH_kJ_per_mol": 316, "log10_of_the_prefactor_of_exp(−ΔH/RT)_per_s": 21.8}}}, "species": [{"species": "Ir(acnac)3", "name": "tris(4-methylamino-3-penten-2-onato)iridium", "formula": "C18H30IrN3O3", "spin": "singlet", "spins_tried": ["singlet", "triplet", "quintet"], "starts_relaxed": {"by the learned potential": 46, "by DFT, until clearly higher": 6}, "in_PBE0-D3(BJ)": {"bonds_to_the_centre": [{"ligand": "acnac", "count": 1, "binds": "by 2 of its 2 possible donor atoms", "distances_Å": {"Ir–N": 2.025, "Ir–O": 2.01}, "sum_of_those_bonds'_orders": 0.97, "ligand's_intrinsic_charge_e": -0.38}, {"ligand": "acnac", "count": 2, "binds": "by 2 of its 2 possible donor atoms", "distances_Å": {"Ir–N": 2.047, "Ir–O": 2.019}, "sum_of_those_bonds'_orders": 0.88, "ligand's_intrinsic_charge_e": -0.39}], "angles_degrees": {"N–Ir–N": [89, 93, 178], "N–Ir–O": [85, 86, 87, 92, 93, 94, 174], "O–Ir–O": [86, 88, 171]}, "centre's_charge_e": {"intrinsic": 1.16, "Bader": 1.51}, "dipole_moment_D": 2.65, "highest_filled_level_eV": -4.93, "orbital_gap_eV": 4.29, "zero_point_energy_kJ_per_mol": 1222.8, "entropy_at_298_K_J_per_mol_K": 759, "strongest_harmonic_infrared_bands_[cm⁻¹,km/mol]": [[1464, 214], [1542, 130], [1577, 1163], [1660, 382], [3054, 174]], "atoms_Å": "Ir 0.000 0.000 0.000; C -3.455 -0.037 2.670; C -2.548 0.123 1.478; N -1.291 -0.226 1.544; C -0.718 -0.699 2.786; C -3.164 0.653 0.316; C -2.569 1.034 -0.875; C -3.408 1.637 -1.961; O -1.331 0.956 -1.165; H -4.466 0.269 2.412; H -3.122 0.575 3.511; H -3.490 -1.074 3.011; H -0.224 -1.657 2.621; H -1.455 -0.817 3.577; H 0.051 -0.001 3.126; H -4.228 0.827 0.386; H -3.045 2.643 -2.184; H -3.297 1.048 -2.873; H -4.461 1.689 -1.690; C -0.763 -3.334 -2.740; C -0.219 -2.086 -2.091; N -0.609 -1.738 -0.894; C -1.515 -2.589 -0.154; C 0.721 -1.371 -2.872; C 1.437 -0.240 -2.531; C 2.446 0.313 -3.493; O 1.343 0.423 -1.447; H -1.854 -3.342 -2.740; H -0.425 -4.232 -2.217; H -0.420 -3.398 -3.769; H -2.512 -2.141 -0.107; H -1.151 -2.702 0.867; H -1.604 -3.585 -0.583; H 0.931 -1.784 -3.848; H 3.426 0.341 -3.013; H 2.180 1.342 -3.744; H 2.511 -0.274 -4.407; C 2.199 3.174 2.062; C 1.728 1.840 1.543; N 0.633 1.747 0.841; C -0.160 2.919 0.542; C 2.554 0.736 1.881; C 2.376 -0.597 1.571; C 3.374 -1.609 2.050; O 1.413 -1.107 0.904; H 1.475 3.614 2.752; H 3.141 3.059 2.591; H 2.351 3.884 1.246; H 0.172 3.805 1.077; H -1.202 2.729 0.806; H -0.129 3.120 -0.531; H 3.437 0.970 2.457; H 2.872 -2.351 2.674; H 4.183 -1.153 2.618; H 3.791 -2.139 1.191"}}, {"species": "Ir(acnac)2", "name": "bis(4-methylamino-3-penten-2-onato)iridium", "formula": "C12H20IrN2O2", "spin": "doublet", "⟨S²⟩_in_ωB97M-V": 0.756, "spins_tried": ["doublet", "quartet"], "starts_relaxed": {"by the learned potential": 38, "by DFT, until clearly higher": 3}, "in_PBE0-D3(BJ)": {"bonds_to_the_centre": [{"ligand": "acnac", "count": 2, "binds": "by 2 of its 2 possible donor atoms", "distances_Å": {"Ir–N": 2.018, "Ir–O": 1.963}, "sum_of_those_bonds'_orders": 1.08, "ligand's_intrinsic_charge_e": -0.37}], "angles_degrees": {"N–Ir–N": [180], "N–Ir–O": [89, 91], "O–Ir–O": [180]}, "centre's_charge_e": {"intrinsic": 0.73, "Bader": 1.01}, "centre's_intrinsic_spin_population": 0.82, "dipole_moment_D": 0.0, "highest_filled_level_eV": -5.16, "orbital_gap_eV": 3.25, "zero_point_energy_kJ_per_mol": 814.0, "entropy_at_298_K_J_per_mol_K": 593, "strongest_harmonic_infrared_bands_[cm⁻¹,km/mol]": [[1456, 157], [1478, 83], [1578, 473], [1631, 275], [3036, 124]], "atoms_Å": "Ir 0.000 0.000 0.000; C -3.634 -1.346 2.033; C -2.367 -1.327 1.226; N -1.712 -0.195 1.051; C -2.308 0.977 1.681; C -1.962 -2.571 0.700; C -0.848 -2.810 -0.064; C -0.535 -4.186 -0.561; O 0.007 -1.918 -0.418; H -4.391 -0.688 1.600; H -4.041 -2.353 2.077; H -3.461 -1.000 3.054; H -3.315 1.160 1.297; H -1.697 1.845 1.477; H -2.378 0.846 2.764; H -2.593 -3.419 0.921; H -1.279 -4.913 -0.241; H -0.487 -4.182 -1.653; H 0.446 -4.496 -0.195; C 3.639 1.343 -2.027; C 2.370 1.325 -1.222; N 1.712 0.194 -1.051; C 2.305 -0.977 -1.686; C 1.966 2.568 -0.694; C 0.851 2.808 0.068; C 0.540 4.185 0.566; O -0.006 1.918 0.419; H 4.048 2.349 -2.068; H 3.466 1.000 -3.050; H 4.393 0.682 -1.595; H 1.691 -1.844 -1.485; H 3.311 -1.165 -1.302; H 2.375 -0.842 -2.769; H 2.600 3.416 -0.912; H -0.439 4.498 0.198; H 1.287 4.910 0.249; H 0.490 4.179 1.657"}}, {"species": "acnac", "name": "the neutral radical of the 4-methylamino-3-penten-2-onato ligand", "formula": "C6H10NO", "smiles": "C[N]C(C)=CC(C)=O", "spin": "doublet", "⟨S²⟩_in_ωB97M-V": 0.788}], "run_times": ["search over shapes, conformers and spins, with the learned potential OrbMol-v2, 3 runs (18 to 55 atoms): 53 to 661 s each on 4 vCPUs (Intel Xeon).", "PBE0-D3(BJ) relaxations and vibrations, in the DFT code (55 atoms): 1,785 s on 32 vCPUs (AMD EPYC).", "single points in four functionals, with PBE0's charges and bond orders, in the DFT code (55 atoms): 633 s on 32 vCPUs (AMD EPYC).", "PBE0-D3(BJ) relaxations and vibrations, in the DFT code (37 atoms): 6,143 s on 16 vCPUs (AMD EPYC).", "single points in four functionals, with PBE0's charges and bond orders, in the DFT code (37 atoms): 694 s on 16 vCPUs (AMD EPYC).", "PBE0-D3(BJ) relaxations and vibrations, in the DFT code (18 atoms): 93 s on 8 vCPUs (AMD EPYC).", "single points in four functionals, with PBE0's charges and bond orders, in the DFT code (18 atoms): 47 s on 8 vCPUs (AMD EPYC).", "PBE0 single points without and with spin–orbit coupling, in the DFT code (55 atoms): 74 s on 32 vCPUs (AMD EPYC).", "PBE0 single points without and with spin–orbit coupling, in the DFT code (37 atoms): 291 s on 16 vCPUs (AMD EPYC).", "PBE0 single points without and with spin–orbit coupling, in the DFT code (18 atoms): 147 s on 4 vCPUs (AMD EPYC).", "PBE0-D3(BJ) single points of the two unrelaxed fragments, in the DFT code (37 atoms): 38 s on 16 vCPUs (AMD EPYC)."]}